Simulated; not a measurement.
{"conductor": "Cu (fcc)", "boundary": "Σ5 (001) twist boundary", "disorientation_deg": 36.9, "guest": "B", "series": ["The resistance that guests add to the Σ5 (001) twist boundary of Cu (fcc)", "The resistance that B adds to conductors' grain boundaries"], "method": "Landauer transmission at zero bias between two semi-infinite perfect crystals, from plane-wave PAW DFT in our DFT code, in r²SCAN, PBEsol and LAK (the meta-GGA of Lebeda, Aschebrock and Kümmel), all on one structure. The junction's potential comes from a slab of 141 atoms, with about 15 Å or more of each crystal, k-points that span 38 Å or more, a Gaussian smearing of 0.1 eV and no search for lower electronic states. Each crystal's potential comes from a bulk run of its own. The plane waves fade out smoothly around 450 eV in r²SCAN, 360 eV in PBEsol and 570 eV in LAK. The conductance per area, G, is averaged over the electrons' energies at 300 K, with the atoms at rest, and is summed over 1,140 inequivalent k-points in r²SCAN, which the program refined. With G₁ and G₂ the perfect crystals' ballistic conductances, the specific resistance is 1/G − (1/G₁ + 1/G₂)/2, a formula that takes the arriving electrons' directions to be randomised. 1 fΩ m² is 10⁻¹⁵ Ω m². Those sizes and methods are of the cell with 3.13 guests per nm². The clean boundary has the same cutoffs, in its own repeat.", "structure_found_by": "The clean boundary is flat, ordered and at 0 K. 11,328 trials on interatomic potentials, ranked by the learned potential PET-MAD, proposed its forms. r²SCAN relaxed the best in a periodic bicrystal, whose boundaries are about 14 Å apart, and this is the lowest that ended soundly, or the simplest that ties with it. It was then set between two perfect crystals at r²SCAN's lattice, which were held at the offset of that bicrystal's grains, and r²SCAN relaxed the 22 Å between them again, in a slab with about 7 Å or more of each. At 1.56 guests per nm², a learned potential proposed the guest's sites, r²SCAN relaxed 7 of them, and the lowest sound one was taken. Each denser cell starts from that site in a smaller repeat, with no new search, so it needn't be the lowest form at its coverage, and whether it would form wasn't calculated. Every cell was relaxed as a bicrystal with guests at one of its two boundaries, whose grains could part and slide, and then between perfect crystals as the clean one was. The guests are an ordered array, and not a random one. The dilute guest had no moment over 0.1 μB, so no cell has spin.", "tests": "On 15 ordered grain boundaries in 11 conductors, 25 Å of each crystal in the slab changed the resistance by at most 0.5%. Relaxing a region about 10 Å thicker around each of those boundaries changed its resistance by at most 2%. As a second code, SIESTA with TBtrans repeated 200 of our smaller ordered boundaries in PBEsol, on the same structures and by the same formula. Of those, 95 had a guest, and 183 were drawn at random. It gave no result on 2 more. Our DFT code's whole resistance differed from SIESTA's by a median 1.3%, and by at most 20%. In seven null tests, in which the guest was the host's own atom in a shaken supercell, the resistance came within 1.5% of the clean boundary's, and our margin for a real change is twice that. Without the refined run, what the guests add in the main method moved by a median 0.2% of the clean boundary's resistance, and by at most 3%, in 51 cells of 19 cases. A null test at copper's coherent twin was then 3.6% off, so without that run the margin is 7% at a boundary that reflects under a tenth.", "lab_check": "We found no usable measurement of what a known amount of an impurity adds to a boundary's resistance. On elemental metals' clean boundaries this method missed its lab check, as in earlier studies, since real polycrystals resisted up to several times as much.", "the_dilute_site": {"about": "In r²SCAN, PBEsol and RPBE, on r²SCAN's structures, scaled to each method's lattice, at a fixed length and at 0 K. A negative energy favours the boundary over the guest's lowest site in the bulk. In 20 tests, twice the area moved such an energy by about 0.04 eV on average (3 to 6% of the mean size), and by 0.2 eV at most. The lab check above isn't of these energies.", "sort": "an added atom", "distance_from_the_boundary's_plane_A": 0.01, "segregation_energy_eV": {"r²SCAN": -1.58, "PBEsol": -1.63, "RPBE": -1.28}}, "by_coverage": [{"guests_per_nm2": 1.56, "guests'_spacing_along_their_rows_and_between_those_A": [8.0, 8.0], "doubts": ["Some of these results are doubtful; see the notes after them."], "results": {"r²SCAN": {"specific_resistance_fOhm_m2": 0.192, "conductance_per_fOhm_m2": 0.9129, "perfect_crystal's_ballistic_conductance_per_fOhm_m2": 1.11, "percent_of_channels_reflected": 17.5, "percent_that_must_reflect_for_want_of_a_channel_at_the_same_wavevector_of_this_cell": 2.0, "program's_estimate_of_the_k_sum's_error_in_the_conductance_percent": 0.2}, "PBEsol": {"specific_resistance_fOhm_m2": 0.189, "conductance_per_fOhm_m2": 0.9173, "perfect_crystal's_ballistic_conductance_per_fOhm_m2": 1.11, "percent_of_channels_reflected": 17.4, "percent_that_must_reflect_for_want_of_a_channel_at_the_same_wavevector_of_this_cell": 2.0, "program's_estimate_of_the_k_sum's_error_in_the_conductance_percent": 0.3}, "LAK": {"specific_resistance_fOhm_m2": 0.198, "conductance_per_fOhm_m2": 0.9058, "perfect_crystal's_ballistic_conductance_per_fOhm_m2": 1.1, "percent_of_channels_reflected": 18.0, "percent_that_must_reflect_for_want_of_a_channel_at_the_same_wavevector_of_this_cell": 2.0, "program's_estimate_of_the_k_sum's_error_in_the_conductance_percent": 0.4}}, "clean_boundary's_specific_resistance_fOhm_m2": {"r²SCAN": 0.158, "PBEsol": 0.16, "LAK": 0.156}, "added_resistance_fOhm_m2": {"r²SCAN": 0.034, "PBEsol": 0.029, "LAK": 0.042}, "added_as_percent_of_the_clean": {"r²SCAN": 21, "PBEsol": 18, "LAK": 27}, "agreement": "All 3 methods with a value have it raise the resistance, by 18% to 27%.", "in_r²SCAN": {"guest's_neighbours_within_1.25_times_its_shortest_bonds_A": {"Cu": [2.12, 2.12, 2.12, 2.12, 2.13, 2.13, 2.13, 2.13]}, "widening_over_the_clean_boundary_A": 0.05, "grains'_slide_from_the_start_A": 0.59, "largest_change_in_a_distance_under_3.5_A_from_the_start_A": 0.48, "guest's_Bader_charge_e": -0.39}, "notes_on_the_results": {"doubts": ["From its start at the searched site the grains slid by 0.6 Å, and neighbours' distances changed by up to 0.5 Å. So the boundary has changed its form, and the added resistance includes that.", "In r²SCAN and PBEsol and LAK this cell or the clean one lacks the second, refined self-consistent run, so their difference is less sure."]}}, {"guests_per_nm2": 3.13, "guests'_spacing_along_their_rows_and_between_those_A": [5.7, 5.7], "doubts": ["Some of these results are doubtful; see the notes after them."], "results": {"r²SCAN": {"specific_resistance_fOhm_m2": 0.303, "conductance_per_fOhm_m2": 0.829, "perfect_crystal's_ballistic_conductance_per_fOhm_m2": 1.11, "percent_of_channels_reflected": 25.1, "percent_that_must_reflect_for_want_of_a_channel_at_the_same_wavevector_of_this_cell": 5.0, "program's_estimate_of_the_k_sum's_error_in_the_conductance_percent": 0.4}, "PBEsol": {"specific_resistance_fOhm_m2": 0.295, "conductance_per_fOhm_m2": 0.8364, "perfect_crystal's_ballistic_conductance_per_fOhm_m2": 1.11, "percent_of_channels_reflected": 24.7, "percent_that_must_reflect_for_want_of_a_channel_at_the_same_wavevector_of_this_cell": 5.0, "program's_estimate_of_the_k_sum's_error_in_the_conductance_percent": 0.4}, "LAK": {"specific_resistance_fOhm_m2": 0.318, "conductance_per_fOhm_m2": 0.8172, "perfect_crystal's_ballistic_conductance_per_fOhm_m2": 1.1, "percent_of_channels_reflected": 26.0, "percent_that_must_reflect_for_want_of_a_channel_at_the_same_wavevector_of_this_cell": 5.0, "program's_estimate_of_the_k_sum's_error_in_the_conductance_percent": 0.4}}, "clean_boundary's_specific_resistance_fOhm_m2": {"r²SCAN": 0.158, "PBEsol": 0.16, "LAK": 0.156}, "added_resistance_fOhm_m2": {"r²SCAN": 0.144, "PBEsol": 0.135, "LAK": 0.161}, "added_as_percent_of_the_clean": {"r²SCAN": 91, "PBEsol": 84, "LAK": 103}, "agreement": "All 3 methods with a value have it raise the resistance, by 84% to 103%.", "in_r²SCAN": {"guest's_neighbours_within_1.25_times_its_shortest_bonds_A": {"Cu": [2.12, 2.12, 2.12, 2.12, 2.12, 2.12, 2.12, 2.12]}, "widening_over_the_clean_boundary_A": 0.07, "grains'_slide_from_the_start_A": 0.77, "largest_change_in_a_distance_under_3.5_A_from_the_start_A": 0.59, "guest's_Bader_charge_e": -0.39}, "notes_on_the_results": {"doubts": ["From its start at the searched site the grains slid by 0.8 Å, and neighbours' distances changed by up to 0.6 Å. So the boundary has changed its form, and the added resistance includes that.", "In r²SCAN and PBEsol and LAK this cell or the clean one lacks the second, refined self-consistent run, so their difference is less sure."]}}], "the_boundary": {"about": "In r²SCAN, for the clean boundary in the periodic bicrystal. A bond joins atoms within 3.05 Å. An atom is disturbed if its neighbours lie, as a root mean square, over a tenth of the shortest bond from their places in either grain.", "lattice_constants_A": [3.576, 3.576, 3.576], "energy_J_m2": 0.824, "excess_volume_A3_per_A2": 0.3, "repeat's_area_A2": 32.0, "the_boundary's_plane_is": "no mirror or glide plane", "disturbed_atoms_per_nm2": 31.3, "net_bonds_missing_per_nm2": 25.0, "shortest_distances_A": {"bicrystal": {"Cu–Cu": 2.35}, "bulk": {"Cu–Cu": 2.53}}}, "structure_at_3.13_guests_per_nm2": {"guest's_place_among_the_atoms_between_counted_from_0": 30, "repeat_in_the_plane_A": [[5.6536, 0.0, 0.0], [0.0, 5.6536, 0.0]], "lower_crystal": {"fills_the_heights_below_A": 2.835, "vectors_A": [[-1.1307, 2.2614, 0.0], [-2.2614, -1.1307, 0.0], [1.6961, -0.5654, 1.7878]], "atoms_A": [["Cu", 2.527, 1.959, 5.517]]}, "atoms_between_A": [["Cu", 0.833, 2.523, 3.732], ["Cu", 4.222, 1.392, 3.732], ["Cu", 1.962, 0.263, 3.732], ["Cu", 5.356, 4.786, 3.732], ["Cu", 3.092, 3.656, 3.732], ["Cu", 2.53, 1.959, 5.525], ["Cu", 0.266, 0.829, 5.525], ["Cu", 3.659, 5.348, 5.525], ["Cu", 1.395, 4.219, 5.525], ["Cu", 4.789, 3.089, 5.522], ["Cu", 1.963, 0.261, 7.305], ["Cu", 4.227, 1.392, 7.313], ["Cu", 0.832, 2.526, 7.313], ["Cu", 5.352, 4.783, 7.313], ["Cu", 3.094, 3.65, 7.313], ["Cu", 1.399, 4.226, 9.096], ["Cu", 2.527, 1.949, 9.096], ["Cu", 0.275, 0.824, 9.096], ["Cu", 3.651, 5.35, 9.096], ["Cu", 4.79, 3.087, 9.101], ["Cu", 5.356, 4.801, 10.876], ["Cu", 3.076, 3.652, 10.876], ["Cu", 0.851, 2.52, 10.876], ["Cu", 4.224, 1.372, 10.877], ["Cu", 1.963, 0.26, 10.927], ["Cu", 4.791, 3.086, 12.58], ["Cu", 3.694, 5.266, 12.715], ["Cu", 1.318, 4.181, 12.713], ["Cu", 2.61, 1.989, 12.718], ["Cu", 0.232, 0.904, 12.715], ["B", 1.961, 0.256, 13.755], ["Cu", 2.606, 4.177, 14.794], ["Cu", 3.69, 0.899, 14.797], ["Cu", 0.228, 5.261, 14.792], ["Cu", 1.315, 1.985, 14.795], ["Cu", 4.786, 3.079, 14.929], ["Cu", 1.96, 0.253, 16.583], ["Cu", 4.221, 4.794, 16.634], ["Cu", 3.072, 2.514, 16.634], ["Cu", 0.847, 3.646, 16.633], ["Cu", 5.353, 1.365, 16.634], ["Cu", 4.787, 3.079, 18.409], ["Cu", 3.649, 0.816, 18.414], ["Cu", 1.397, 1.94, 18.414], ["Cu", 0.272, 5.342, 18.414], ["Cu", 2.524, 4.217, 18.414], ["Cu", 3.092, 2.516, 20.197], ["Cu", 4.225, 4.774, 20.197], ["Cu", 5.35, 1.382, 20.197], ["Cu", 1.961, 0.251, 20.205], ["Cu", 0.829, 3.64, 20.197], ["Cu", 4.788, 3.077, 21.988], ["Cu", 3.658, 0.818, 21.985], ["Cu", 2.528, 4.207, 21.985], ["Cu", 1.394, 1.947, 21.985], ["Cu", 0.264, 5.337, 21.985], ["Cu", 0.832, 3.643, 23.778], ["Cu", 5.355, 1.379, 23.777], ["Cu", 4.221, 4.774, 23.778], ["Cu", 3.091, 2.51, 23.778], ["Cu", 1.961, 0.25, 23.778]], "upper_crystal": {"fills_the_heights_above_A": 24.675, "vectors_A": [[-2.2614, 1.1307, 0.0], [-1.1307, -2.2614, 0.0], [1.6961, 0.5654, 1.7878]], "atoms_A": [["Cu", 3.092, 2.51, 20.205]]}}, "run_times": ["r²SCAN relaxation between two leads, in our DFT code (100 atoms): 19 s on one H200.", "r²SCAN relaxation of a bicrystal and its third vector, in our DFT code, 3 runs (76 to 151 atoms): 83 to 247 s each on 32 vCPUs (AMD EPYC).", "r²SCAN relaxation between two leads, in our DFT code, 2 runs (101 to 201 atoms): 117 to 380 s each on 32 vCPUs (AMD EPYC, Intel Xeon).", "r²SCAN transmission in our DFT code, 3 runs (140 to 281 atoms): 1,951 to 6,364 s each on 32 vCPUs (AMD EPYC, Intel Xeon).", "PBEsol transmission in our DFT code, 3 runs (140 to 281 atoms): 2,064 to 4,089 s each on 32 vCPUs (AMD EPYC, Intel Xeon).", "LAK transmission in our DFT code, in which at least one calculation stopped for want of memory (281 atoms): 583 s on 32 vCPUs (AMD EPYC).", "LAK transmission in our DFT code (281 atoms): 427 s on one H100.", "LAK transmission in our DFT code, 2 runs (140 to 141 atoms): 1,761 to 3,694 s each on 32 vCPUs (AMD EPYC, Intel Xeon).", "r²SCAN relaxation of a bicrystal and its third vector, in our DFT code (75 atoms): 81 s on 16 vCPUs (AMD EPYC)."]}